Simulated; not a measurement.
{"formula": "Zn2Ni11O13", "space_group": "Immm", "property": "band gap and magnetic moments under pressure", "method": {"name": "r²SCAN+U (U = 2.4 eV on Ni), from cells of slightly less and more volume with the shape and atoms relaxed, at 0 K", "program": "dft", "known_error": "In our tests of r²SCAN on nine mostly stiff crystals without moments, the gap's dE/d ln V was on average 1.0 eV from the measured one and its dE/dP 7 meV per GPa, though a soft crystal's error per GPa can be many times that, and those tests say nothing of a magnet's slopes."}, "notes": ["The remaining notes are on the crystal's structure and ground state.", "In our tests on oxides of divalent Mn or Ni, the gap in r²SCAN with a U was mostly too narrow, by up to 1.8 eV.", "r²SCAN+U can choose the wrong magnetic order, or give one to a crystal that really has none."], "structure": {"cell": {"a": 2.967, "b": 4.193, "c": 38.604}, "sites": [["Zn", "4i", 0, 0, 0.1537], ["Ni", "2a", 0, 0, 0], ["Ni", "4i", 0, 0, 0.0764], ["Ni", "4i", 0, 0, 0.231], ["Ni", "4i", 0, 0, 0.3076], ["Ni", "4i", 0, 0, 0.3851], ["Ni", "4i", 0, 0, 0.4617], ["O", "2d", 0.5, 0, 0.5], ["O", "4j", 0.5, 0, 0.0382], ["O", "4j", 0.5, 0, 0.1144], ["O", "4j", 0.5, 0, 0.193], ["O", "4j", 0.5, 0, 0.2694], ["O", "4j", 0.5, 0, 0.3463], ["O", "4j", 0.5, 0, 0.4234]], "relaxed_in": "r²SCAN+U (U = 2.4 eV on Ni)", "starting_structure": "a calculated one from the Materials Project"}, "values": {"gap_slope_with_pressure_meV_per_GPa": 28.7, "gap_slope_with_log_volume_eV": -6.02, "least_direct_gap_slope_with_log_volume_eV": -5.94, "log_moment_slope_with_log_volume": 0.12, "hydrostatic_bulk_modulus_GPa": 210}, "ground_state": {"method": "r²SCAN+U", "program": "dft", "energy_above_hull_meV_per_atom": 18, "band_gap_eV": 3.11, "magnetic_order": "antiferromagnetic"}, "notes_on_the_results": {"notes": ["With 2% less and more volume (steps of 0.02 in ln V), and the shape and atoms relaxed, in the same magnetic order, the pressure changes by +4.37 and −4.01 GPa, which is a bulk modulus of 210 GPa. Each 1% of volume changes a by 0.34%, b by 0.33% and c by 0.33%.", "The r²SCAN+U gap changes by +121 meV when squeezed and by −119 meV when stretched, so dE/d ln V is −6.02 eV and dE/dP is 28.7 meV per GPa.", "The least direct gap changes by +120 meV when squeezed and by −118 meV when stretched, so its dE/d ln V is −5.94 eV and its dE/dP is 28.4 meV per GPa.", "The integral of the spin density's size, which is 0.77 μB per atom, changes by −0.25% when squeezed and by +0.23% when stretched, so d ln m/d ln V is 0.12."]}, "run_times": {"this_property": ["r²SCAN+U relaxation in a fixed cell, 7 runs (52 atoms, 120 k-points, spin-polarised): from 72 s (1 step) to 8.2 min (3 steps) on 16 vCPUs, summing to 28 min.", "r²SCAN+U single point with band energies, 3 runs (52 atoms, 120 k-points, spin-polarised): from 2.2 min (bands at 42 k-points) to 3.0 min (bands at 37 k-points) on 16 vCPUs (Intel Xeon), summing to 8.1 min.", "Together these used 9.5 vCPU-hours."]}}